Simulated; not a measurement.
{"formula": "Sc2CoZn", "space_group": "Cmcm", "property": "plasma frequency and Fermi velocity", "method": {"name": "r²SCAN", "program": "The DFT code and BoltzTraP2 26.3.1", "known_error": "In our tests on 28 metals, its plasma frequencies missed the measured ones by 13% in the median and were mostly too high, most of all in the magnets Fe and FeSn, at 1.7 and 2.6 times the measured."}, "notes": ["BoltzTraP2 interpolated the bands from 622 irreducible k-points. The sums over the Fermi surface are at 300 K, without spin–orbit coupling. The plasma frequency is Drude's, unscreened. All electrons are taken to have one mean free path λ, which isn't calculated. Correlations that make electrons heavier are left out.", "These are the figures of the magnetic order that is given, and can change much with that order.", "The remaining notes are on the crystal's structure and ground state.", "r²SCAN puts the magnetic metals Cr, Fe and Co too low in energy beside many of their compounds, so one that has been made can seem unstable, most of all where that element is among its competing phases.", "r²SCAN can give a metal moments that are too large, or that the real one lacks, and can choose the wrong order."], "structure": {"cell": {"a": 6.465, "b": 9.258, "c": 4.586}, "sites": [["Sc", "8g", 0.2396, 0.1241, 0.25], ["Co", "4c", 0, 0.8731, 0.25], ["Zn", "4c", 0, 0.3739, 0.25]], "relaxed_in": "r²SCAN", "starting_structure": "a calculated one from the Open Quantum Materials Database"}, "values": {"plasma_frequency_eV": 4.0, "rms_fermi_velocity_1e5_m_per_s": 4.68, "resistivity_times_mean_free_path_1e-16_ohm_m2": 16.0, "lowest_plasma_frequency_eV": 3.67, "highest_plasma_frequency_eV": 4.28, "resistivity_times_mean_free_path_along_best_axis_1e-16_ohm_m2": 13.8, "resistivity_times_mean_free_path_along_worst_axis_1e-16_ohm_m2": 19.4, "spin_polarisation_of_current_percent": 72}, "ground_state": {"method": "r²SCAN", "program": "dft", "energy_above_hull_meV_per_atom": 35, "magnetic_order": "ferromagnetic"}, "notes_on_the_results": {"notes": ["The plasma frequency is 4.28 eV along a, 4.02 along c and 3.67 along b, with a root mean square of 4.00.", "The resistivity times λ is 13.8 × 10⁻¹⁶ Ω m² along a, 15.8 along c and 19.4 along b, with a harmonic mean of 16.0.", "The mean plasma frequency is 3.71 eV for the majority spin and 1.50 eV for the minority spin, which add in squares. In these sums the two spins have 0.29 and 0.19 states per eV and atom, with root-mean-square velocities of 5.62 and 2.77 × 10⁵ m/s. With one relaxation time, the current's spin polarisation is 72%, in favour of the majority spin.", "The remaining notes are on the crystal's structure and ground state.", "The crystal lies 35 meV per atom above another structure of this formula, one from Alexandria in space group P4/mmm."]}, "run_times": {"this_property": ["r²SCAN single point with band energies, 5 runs (8 atoms, 672 k-points, spin-polarised): from 18 s (bands at 96 k-points) to 24 s (bands at 320 k-points) on 16 vCPUs (AMD EPYC), summing to 1.7 min.", "BoltzTraP2, band interpolation and Boltzmann transport, 3 runs (8 atoms, 12 bands): from 8 s (96 irreducible k-points) to 12 s (622 irreducible k-points) on 4 vCPUs (Intel Xeon), summing to 29 s.", "Together these used 29 vCPU-minutes."]}}